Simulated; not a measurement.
{"formula": "B4C", "space_group": "Cm", "property": "relaxed structure and ground state", "method": {"name": "optB88-vdW", "program": "VASP 6.6.1", "in_general": "The crystal is relaxed with density functional theory in VASP, a plane-wave PAW code, using optB88-vdW, a nonlocal van der Waals functional, with spin. DFT starts from a learned potential's guess (PET-MAD or PET-OMat) where that lies near the starting structure, and from the starting structure too where the guess goes far. A few collinear magnetic orders are tried wherever a moment survives, and the relaxation keeps the starting symmetry unless such an order lowers it. All this is at 0 K, for perfectly ordered crystals, without zero-point energy, spin–orbit coupling or a Hubbard U. VASP gives the energies, forces and stresses, and our own optimiser moves the atoms and the cell, with the stress corrected for the finite cutoff.", "caveats": ["Real boron carbide has mostly B₁₁C icosahedra and C–B–C chains, and is rhombohedral because the C takes different places in different icosahedra. In this ordered monoclinic model it always takes the same."]}, "structure": {"cell": {"a": 8.775, "b": 5.61, "c": 5.059, "beta": 118.83}, "sites": [["B", "2a", 0, 0, 0], ["B", "2a", 0.1854, 0, 0.6572], ["B", "2a", 0.3836, 0, 0.6315], ["B", "2a", 0.6941, 0, 0.8094], ["B", "4b", 0.0247, 0.1626, 0.3241], ["B", "4b", 0.1326, 0.2568, 0.1192], ["B", "4b", 0.2512, 0.2542, 0.5141], ["B", "4b", 0.3573, 0.1612, 0.3047], ["C", "2a", 0.1966, 0, 0.9939], ["C", "2a", 0.5731, 0, 0.9239], ["C", "2a", 0.8173, 0, 0.7012]], "relaxed_in": "optB88-vdW", "starting_structure": "a calculated one from the Materials Project", "before_relaxation": {"space_group": "Cm", "cell": {"a": 8.755, "b": 5.594, "c": 5.046, "beta": 118.8}, "sites": [["B", "2a", 0, 0, 0], ["B", "2a", 0.1852, 0, 0.6566], ["B", "2a", 0.3833, 0, 0.631], ["B", "2a", 0.6939, 0, 0.8082], ["B", "4b", 0.0248, 0.1625, 0.3239], ["B", "4b", 0.1327, 0.2569, 0.1184], ["B", "4b", 0.2509, 0.2544, 0.5141], ["B", "4b", 0.3566, 0.161, 0.3039], ["C", "2a", 0.1964, 0, 0.9943], ["C", "2a", 0.5729, 0, 0.9228], ["C", "2a", 0.8176, 0, 0.7012]]}}, "values": {"volume_Å3_per_atom": 7.27, "density_g_per_cm3": 2.52, "formation_energy_eV_per_atom": -0.13, "band_gap_eV": 2.98, "least_direct_gap_eV": 3.25, "magnetic_order": "none"}, "notes_on_the_results": {"notes": ["Relaxed B₄C: space group Cm, 15 atoms in the primitive cell, 7.27 Å³ per atom, 2.52 g/cm³", "Neighbours: B1 and B6 have 2 C at 1.59 to 1.77 Å and 4 B at 1.75 to 1.81 Å. B2, B3 and B7 have 1 C at 1.61 to 1.66 Å and 5 B at 1.75 to 1.84 Å. B4 has 2 C at 1.43 Å (179° apart). B5 has 6 B at 1.73 to 1.84 Å. B8 has 5 B at 1.73 to 1.81 Å and 1 C at 1.77 Å. C1 has 6 B (1 at 1.66, 1 at 1.74 and 4 at 1.77 Å). C2 has 4 B (1 at 1.43, 1 at 1.61 and 2 at 1.62 Å). C3 has 4 B (1 at 1.43, 1 at 1.59 and 2 at 1.61 Å).", "Formation energy: −0.130 eV per atom, from α-rhombohedral B (space group R-3m) and graphite (space group P6_3/mmc).", "Magnetism: no moments survive from a start with parallel spins.", "Band gap (optB88-vdW): 2.98 eV, indirect, from the zone-boundary point k = (1, 0, 0) to the zone-boundary point k = (0, 0, 0.5). The least direct gap is 3.25 eV, at the zone-boundary point k = (0, 0, 0.5). Here k is in the reciprocal axes of the conventional cell."]}, "run_times": {"this_calculation": ["The learned potential PET-MAD, first guess at the structure, which DFT may not use (15 atoms): 10 s on 4 vCPUs (AMD EPYC).", "VASP, optB88-vdW single point, 2 runs (15 atoms): 21 s (48 k-points, spin-polarised, light settings) and 29 s (189 k-points) on 32 vCPUs (AMD EPYC).", "The learned potential PET-OMat, finite-difference Hessian to precondition DFT's relaxation (15 atoms): 9 s on 4 vCPUs (AMD EPYC).", "VASP, optB88-vdW relaxation (15 atoms, 48 k-points, 4 steps): 67 s on 32 vCPUs (AMD EPYC).", "VASP, optB88-vdW single point with band energies (15 atoms, 80 k-points, bands at 174 k-points): 45 s on 32 vCPUs (AMD EPYC).", "Together these used 88 vCPU-minutes."]}}